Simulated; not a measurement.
{"series": "The inversion domain boundary of the type IDB* on (1 0 -1 0) in wurtzite CdS, by normal strain", "what_changes": "the normal strain", "about": "These values are gathered from the members' own records, and the series may have further members that aren't given here. A pair of members is compared in the methods that have both. The methods disagree on it if two put it in opposite orders, each by more than any stated margin, and it's otherwise too close to tell if one is within that margin. Signs are counted likewise. A percentage is null where the mean size is within the margin. Agreement between methods doesn't show that they're right.", "quantities": [{"quantity": "the fault's energy, in mJ/m²", "methods_and_checks": [{"for": ["−3% of normal strain", "+3% of normal strain"], "about": "r²SCAN relaxed a member in the DFT code, with plane waves and PAW, and any other functional is a single point on that structure, scaled to its own volume but for HSE06 and TASK. The strain lies along the normal, with the plane's lattice held, and the crystal free to shear. Every functional's energy is at r²SCAN's constant normal stress, and counts the work done against that, which is most of the strain's effect, so their agreement on it says little. Boundaries of this sort haven't been checked against measurements. The effect of strain or of carriers hasn't been checked against measurements."}, {"for": ["none"], "about": "r²SCAN relaxed a member in the DFT code, with plane waves and PAW, and any other functional is a single point on that structure, scaled to its own volume but for HSE06 and TASK. Boundaries of this sort haven't been checked against measurements."}], "members": [{"member": "−3% of normal strain", "r2SCAN": 130.0, "HSE06": 118.0, "PBEsol": 131.0, "LDA": 150.0}, {"member": "none", "r2SCAN": 104.0, "HSE06": 94.3, "PBEsol": 104.0, "LDA": 123.0}, {"member": "+3% of normal strain", "r2SCAN": 79.8, "HSE06": 71.1, "PBEsol": 79.1, "LDA": 97.6}], "agreement": {"margin": 2.0, "all methods": {"on_each_member's_sign": {"agree": 3, "disagree": 0}, "on_each_pair's_order": {"agree": 3, "disagree": 0}}, "HSE06 against r2SCAN": {"on_each_member's_sign": {"agree": 3, "disagree": 0}, "on_each_pair's_order": {"agree": 3, "disagree": 0}, "mean_difference": -10.1, "mean_absolute_difference_as_percent_of_the_mean_size": 9.7, "mean_absolute_difference_in_changes_between_members_as_percent_of_their_mean_size": 6.6}, "PBEsol against r2SCAN": {"on_each_member's_sign": {"agree": 3, "disagree": 0}, "on_each_pair's_order": {"agree": 3, "disagree": 0}, "mean_difference": 0.1, "mean_absolute_difference_as_percent_of_the_mean_size": 0.5, "mean_absolute_difference_in_changes_between_members_as_percent_of_their_mean_size": 3.4}, "LDA against r2SCAN": {"on_each_member's_sign": {"agree": 3, "disagree": 0}, "on_each_pair's_order": {"agree": 3, "disagree": 0}, "mean_difference": 18.9, "mean_absolute_difference_as_percent_of_the_mean_size": 18.1, "mean_absolute_difference_in_changes_between_members_as_percent_of_their_mean_size": 4.4}}}, {"quantity": "the narrowing of the gap in the repeated cell, in eV", "methods_and_checks": [{"for": ["−3% of normal strain", "+3% of normal strain"], "about": "Repeating the fault confines an edge that it doesn't bind, which lessens a narrowing or makes it negative. A lone fault has no such part. r²SCAN relaxed a member in the DFT code, with plane waves and PAW, and any other functional is a single point on that structure, scaled to its own volume but for HSE06 and TASK. Against 12 measured falls of an exciton's energy at stacking faults, HSE06's narrowing had a median error of 23% (0.03 eV). It was within 15% for six of seven faults in 4H-SiC and 78% too large for the (4,1) fault, and 31 to 52% too small in GaN, ZnO and GaAs. Other boundaries' levels weren't checked. Cells half as long again moved five narrowings by 0.02 eV (14%) on average, and more than doubled 3C-SiC's, which is polar. The effect of strain or of carriers hasn't been checked against measurements."}, {"for": ["none"], "about": "Repeating the fault confines an edge that it doesn't bind, which lessens a narrowing or makes it negative. A lone fault has no such part. r²SCAN relaxed a member in the DFT code, with plane waves and PAW, and any other functional is a single point on that structure, scaled to its own volume but for HSE06 and TASK. Against 12 measured falls of an exciton's energy at stacking faults, HSE06's narrowing had a median error of 23% (0.03 eV). It was within 15% for six of seven faults in 4H-SiC and 78% too large for the (4,1) fault, and 31 to 52% too small in GaN, ZnO and GaAs. Other boundaries' levels weren't checked. Cells half as long again moved five narrowings by 0.02 eV (14%) on average, and more than doubled 3C-SiC's, which is polar."}], "members": [{"member": "−3% of normal strain", "HSE06": -0.022, "r2SCAN": -0.023, "TASK": -0.024}, {"member": "none", "HSE06": -0.01, "r2SCAN": -0.009, "TASK": -0.01}, {"member": "+3% of normal strain", "HSE06": -0.008, "r2SCAN": -0.007, "TASK": -0.009}], "agreement": {"margin": 0.01, "all methods": {"on_each_member's_sign": {"agree": 1, "disagree": 0, "too_close_to_tell": 2}, "on_each_pair's_order": {"agree": 2, "disagree": 0, "too_close_to_tell": 1}}, "r2SCAN against HSE06": {"on_each_member's_sign": {"agree": 1, "disagree": 0, "too_close_to_tell": 2}, "on_each_pair's_order": {"agree": 2, "disagree": 0, "too_close_to_tell": 1}, "mean_difference": 0.000333, "mean_absolute_difference_as_percent_of_the_mean_size": 7.5, "mean_absolute_difference_in_changes_between_members_as_percent_of_their_mean_size": null}, "TASK against HSE06": {"on_each_member's_sign": {"agree": 1, "disagree": 0, "too_close_to_tell": 2}, "on_each_pair's_order": {"agree": 2, "disagree": 0, "too_close_to_tell": 1}, "mean_difference": -0.001, "mean_absolute_difference_as_percent_of_the_mean_size": 7.5, "mean_absolute_difference_in_changes_between_members_as_percent_of_their_mean_size": null}}}]}